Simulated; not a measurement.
{"formula": "Sr2SnS4", "space_group": "Ama2", "property": "pair of antisites", "of": {"defect": "Sn and Sr on each other's sites", "charge": 0}, "method": {"name": "r²SCAN+rVV10 supercell, relaxed in a fixed cell", "program": "dft", "known_error": "It wasn't checked against measurement; in our tests larger cells changed it by up to 0.52 eV, and may change it by more where the two atoms aren't neighbours or leave their sites."}, "notes": ["Two nearby atoms of unlike elements, from among Sn and Sr, were exchanged in a supercell of 84 atoms that repeats every 10.3 Å, and all atoms were relaxed in the fixed cell.", "Only the neutral defect was calculated, though in a crystal with a gap a charged one may cost less.", "An element's sites are numbered in the order in which the structure lists them.", "The values leave out spin–orbit coupling.", "The remaining notes are on the crystal's structure and ground state.", "The gap in r²SCAN+rVV10 is typically 20 to 30% too narrow, by our tests."], "structure": {"cell": {"a": 9.981, "b": 10.312, "c": 7.269}, "sites": [["Sr", "4a", 0, 0, 0], ["Sr", "4b", 0.25, 0.1912, 0.4607], ["Sn", "4b", 0.25, 0.2773, 0.9725], ["S", "4b", 0.25, 0.0701, 0.8145], ["S", "4b", 0.25, 0.4396, 0.7378], ["S", "8c", 0.0546, 0.2742, 0.1646]], "relaxed_in": "r²SCAN+rVV10", "starting_structure": "a measured one from the Crystallography Open Database"}, "values": {"energy_to_exchange_two_nearby_atoms_eV": 2.3}, "ground_state": {"method": "r²SCAN+rVV10", "program": "dft", "energy_above_hull_meV_per_atom": 20, "magnetic_order": "none"}, "notes_on_the_results": {"notes": ["The cheapest pair is Sn–Sr2 (3.66 Å), whose exchange takes 2.30 eV.", "The mean distance to the atoms that were nearest to each site goes from 2.40 to 2.86 Å with Sr on Sn's site (4 S) and from 2.99 to 2.43 Å with Sn on Sr2's site (4 S). The distances that shorten by 0.4 Å or more, to under 3.6 Å, are 2 S–Sn from 3.03 to 2.39 Å, 1 S–Sn from 2.86 to 2.45 Å, 1 S–Sn from 3.06 to 2.50 Å and 1 S–Sr from 3.91 to 3.21 Å. In all, 1 Sr and 2 S move by 0.6 to 0.9 Å.", "The crystal's gap in r²SCAN+rVV10 is 3.03 eV, and the swap leaves 2.0 empty states in it, about 2.5 eV above the valence band. Its filled levels lie up to about 0.3 eV above the valence band.", "One Sr lies 10.7 Å away, about as far as the supercell reaches, yet its bond to one S, which is 7.3 Å from the defect, goes from 3.40 to 3.30 Å. So the distortion may be that of the defect and its copies together, and a lone one's may differ. A learned potential (PET-OMat) gave DFT its first guess, and found no other low minimum by pushing the atoms around this pair, leaving aside any in which it goes back. Further pairs were relaxed only with that potential, which puts Sn–Sr1 (3.80 Å) and Sn–Sr2 (3.82 Å) higher, though it can misrank them."]}, "run_times": {"this_property": ["The learned potential PET-OMat, relaxations of a supercell with an antisite pair (84 atoms, 3 defect positions): 83 s on 16 vCPUs (Intel Xeon).", "r²SCAN+rVV10 relaxation in a fixed cell, 2 runs (84 atoms, 3 k-points): 37 s (6 steps) and 67 s (5 steps) on 16 vCPUs (Intel Xeon).", "r²SCAN+rVV10 single point, 3 runs (84 atoms): from 43 s (3 k-points, spin-polarised) to 62 s (12 k-points) on 16 vCPUs (Intel Xeon), summing to 2.5 min.", "r²SCAN+rVV10 single point, 2 runs (14 atoms): 10 s (18 k-points) and 39 s (72 k-points) on 4 vCPUs (Intel Xeon).", "Together these used 93 vCPU-minutes.", "Its runs, timed or not, include those on the perfect crystal."]}}